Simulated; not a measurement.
{"material": "amorphous Nb₀.₇Y₀.₃O₁.₃₄N₀.₅₇ on Si", "family": "amorphous insulators on silicon, germanium and other cubic channels", "design": {"channel": "Si", "host": "Nb", "guest": "Y", "share": 0.3, "nitrogen": 0.3}, "what": "one periodic stack of amorphous Nb₀.₇Y₀.₃O₁.₃₄N₀.₅₇ and Si(001), with two interfaces", "formula": "Nb28Y12N28O62Si88", "method": "A stack is periodic, with two abrupt interfaces on Si(001), and has no native oxide, interlayer, hydrogen or fixed charge. The insulator has just enough extra anions to take the electrons of the faces' cut bonds. The insulator was melted and quenched between the faces by the learned potential PET-MAD, with every mass set to 25 u, under restraints that keep the channel whole, its back bonds free of anions, the anions apart and the film unpolarised. Then r²SCAN relaxed it for up to about eight steps at one k-point, with the channel's inner planes held, and lined up the two sides by the potentials at their atoms. The insulator's edges are medians over 6 cells of the glass alone, which PET-MAD quenched and r²SCAN relaxed. They are from PBE0 with 1/ε∞ of exact exchange, in one snapshot of PET-MAD's zero-point and 300 K vibrations. The channel's edges are HSE06's at r²SCAN's lattice, with the valence edge raised as spin–orbit coupling raises r²SCAN's. The code is our DFT code, but for the channel's lattice and spin–orbit shift and the glass's ε∞, which are VASP's.", "check_against_measurements": {"summary": "This method failed its check, against internal photoemission from one group on 12 channels and photoemission from seven groups on silicon. Between channels, a change in the insulator's conduction edge over the channel's valence edge was 0.68 eV off (root mean square), where 0.5 was allowed and predicting no change gives 0.70. A change of insulator was 0.69 eV off for electrons, against 0.64, and 0.87 for holes, against 0.92. Without silica, both were about twice as far off as predicting no change. Against internal photoemission, the conduction edges of insulators other than silica lay 0.5 eV too low on silicon, on average, and 0.5 eV too high on germanium. Barriers for holes were 0.7 eV too high on average, and Al₂O₃'s and HfO₂'s on silicon 0.9 to 2.3 eV too high. Nine of the alloy channels weren't compared, SiGe among them. The channel's gap, which the barrier for electrons subtracts, is unchecked, as are the density, the permittivity and the bonds.", "properties": {}}, "caveats": ["The potential feels no long-range field, and it sets where the ions near the interface end up, and so the interface's dipole. Melting eight pairs again in r²SCAN moved their mean barriers by up to 0.7 eV, and the standard errors leave that out.", "A stack has a gap if r²SCAN gives it over 0.3 eV at its one k-point. The others are averaged in, and the mean is unsound if they are the majority.", "By our own rule, a cell is partly crystallised if its cations' strongest Bragg peak is over half a perfect crystal's. Glassy ones have 0.15 to 0.4 of it, and some lie between.", "The hybrid's gaps of these glasses can miss those of real films by about 2 eV either way. Silica's is 9.9 eV against a measured 8.9 (Afanas'ev and Stesmans, 2000)."], "this_stack": {"electron_barrier_ev": -0.008, "hole_barrier_ev": 2.561, "r2scan_gap_at_one_k_point_ev": 0.414}, "mean_of_all_stacks": {"electron_barrier_ev": null, "hole_barrier_ev": null, "percent_with_a_gap": 40.0}, "partly_crystallised": false, "strongest_bragg_peak_of_the_cations": 0.218, "mean_atom_of_the_channel_faces": {"bonds_to_insulator_anions": 2.0, "bonds_to_insulator_cations": 0.062, "bonds_along_the_face": 0.0, "share_with_under_four_bonds": 0.0}, "largest_force_left_ev_angstrom": 0.602, "quench_ps": 13.8, "structure_from_learned_potential": {"lattice_angstrom": [[10.88, 0.0, 0.0], [0.0, 10.88, 0.0], [0.0, 0.0, 32.552]], "sites_fractional": [["Si", 0.0103, 0.0425, 0.4196], ["Si", 0.2137, 0.2348, 0.4338], ["Si", 0.0203, 0.534, 0.4157], ["Si", 0.2297, 0.7399, 0.4173], ["Si", 0.5363, 0.0144, 0.4226], ["Si", 0.7043, 0.2359, 0.4233], ["Si", 0.5251, 0.5199, 0.4119], ["Si", 0.737, 0.7208, 0.4103], ["Si", 0.1308, 0.3754, 0.3822], ["Si", 0.367, 0.1214, 0.3861], ["Si", 0.1212, 0.8894, 0.3789], ["Si", 0.3787, 0.636, 0.3754], ["Si", 0.6169, 0.3668, 0.3725], ["Si", 0.8643, 0.1415, 0.3788], ["Si", 0.6289, 0.8774, 0.3752], ["Si", 0.8798, 0.6223, 0.3692], ["Si", 0.0016, 0.2559, 0.337], ["Si", 0.2534, 0.0038, 0.3368], ["Si", 0.0044, 0.7589, 0.3337], ["Si", 0.2529, 0.4994, 0.3365], ["Si", 0.4865, 0.2409, 0.3359], ["Si", 0.7554, 0.0042, 0.335], ["Si", 0.502, 0.7562, 0.3333], ["Si", 0.7476, 0.4929, 0.3326], ["Si", 0.125, 0.125, 0.2924], ["Si", 0.375, 0.375, 0.2924], ["Si", 0.125, 0.625, 0.2924], ["Si", 0.375, 0.875, 0.2924], ["Si", 0.625, 0.125, 0.2924], ["Si", 0.875, 0.375, 0.2924], ["Si", 0.625, 0.625, 0.2924], ["Si", 0.875, 0.875, 0.2924], ["Si", 0.0, 0.0, 0.2507], ["Si", 0.25, 0.25, 0.2507], ["Si", 0.0, 0.5, 0.2507], ["Si", 0.25, 0.75, 0.2507], ["Si", 0.5, 0.0, 0.2507], ["Si", 0.75, 0.25, 0.2507], ["Si", 0.5, 0.5, 0.2507], ["Si", 0.75, 0.75, 0.2507], ["Si", 0.125, 0.375, 0.2089], ["Si", 0.375, 0.125, 0.2089], ["Si", 0.125, 0.875, 0.2089], ["Si", 0.375, 0.625, 0.2089], ["Si", 0.625, 0.375, 0.2089], ["Si", 0.875, 0.125, 0.2089], ["Si", 0.625, 0.875, 0.2089], ["Si", 0.875, 0.625, 0.2089], ["Si", 0.0, 0.25, 0.1671], ["Si", 0.25, 0.0, 0.1671], ["Si", 0.0, 0.75, 0.1671], ["Si", 0.25, 0.5, 0.1671], ["Si", 0.5, 0.25, 0.1671], ["Si", 0.75, 0.0, 0.1671], ["Si", 0.5, 0.75, 0.1671], ["Si", 0.75, 0.5, 0.1671], ["Si", 0.125, 0.125, 0.1253], ["Si", 0.375, 0.375, 0.1253], ["Si", 0.125, 0.625, 0.1253], ["Si", 0.375, 0.875, 0.1253], ["Si", 0.625, 0.125, 0.1253], ["Si", 0.875, 0.375, 0.1253], ["Si", 0.625, 0.625, 0.1253], ["Si", 0.875, 0.875, 0.1253], ["Si", 0.0025, 0.998, 0.0831], ["Si", 0.2494, 0.2491, 0.0822], ["Si", 0.0033, 0.4976, 0.0863], ["Si", 0.2544, 0.7444, 0.0812], ["Si", 0.4893, 0.0079, 0.0849], ["Si", 0.744, 0.255, 0.0835], ["Si", 0.5002, 0.4989, 0.0799], ["Si", 0.7532, 0.7452, 0.0849], ["Si", 0.121, 0.3756, 0.043], ["Si", 0.3709, 0.1295, 0.0374], ["Si", 0.1255, 0.8695, 0.0402], ["Si", 0.379, 0.62, 0.0343], ["Si", 0.6212, 0.3711, 0.0366], ["Si", 0.8733, 0.1285, 0.0453], ["Si", 0.6136, 0.8693, 0.0508], ["Si", 0.8802, 0.6162, 0.0451], ["Si", 0.9811, 0.2668, 0.0019], ["Si", 0.2725, 0.9712, 0.9983], ["Si", 0.0099, 0.7234, 0.9996], ["Si", 0.2167, 0.5139, 0.9976], ["Si", 0.5175, 0.225, 0.9919], ["Si", 0.714, 0.0165, 0.0135], ["Si", 0.4984, 0.775, 0.9982], ["Si", 0.7786, 0.4783, 0.0012], ["N", 0.4922, 0.7855, 0.6536], ["N", 0.6109, 0.1017, 0.9875], ["Nb", 0.4324, 0.0133, 0.8501], ["O", 0.5832, 0.6113, 0.8099], ["Nb", 0.9844, 0.1356, 0.5074], ["Nb", 0.9861, 0.6667, 0.8364], ["O", 0.9684, 0.2715, 0.7722], ["N", 0.165, 0.6024, 0.7078], ["N", 0.3505, 0.5346, 0.6594], ["N", 0.0455, 0.6368, 0.5912], ["Nb", 0.1456, 0.676, 0.5416], ["Nb", 0.2548, 0.8174, 0.7896], ["N", 0.0077, 0.7565, 0.517], ["Nb", 0.2065, 0.5428, 0.9006], ["Y", 0.9366, 0.004, 0.9511], ["O", 0.7374, 0.5832, 0.9677], ["Nb", 0.6268, 0.6744, 0.549], ["O", 0.7653, 0.9285, 0.9764], ["N", 0.8935, 0.8207, 0.835], ["Nb", 0.5289, 0.7708, 0.7966], ["N", 0.4011, 0.9198, 0.7979], ["O", 0.8246, 0.7631, 0.4494], ["Y", 0.3077, 0.2028, 0.5363], ["N", 0.6526, 0.6304, 0.6811], ["Y", 0.4049, 0.484, 0.8037], ["O", 0.9086, 0.6414, 0.753], ["N", 0.7714, 0.1075, 0.7284], ["N", 0.6287, 0.1177, 0.444], ["O", 0.8676, 0.4405, 0.6142], ["Nb", 0.77, 0.505, 0.4693], ["Nb", 0.4882, 0.6411, 0.6938], ["O", 0.7897, 0.6478, 0.8876], ["O", 0.4755, 0.6668, 0.5068], ["O", 0.8499, 0.055, 0.8228], ["O", 0.2505, 0.4578, 0.8531], ["O", 0.7597, 0.8954, 0.9025], ["O", 0.5144, 0.8544, 0.5509], ["Y", 0.0844, 0.3612, 0.8178], ["Nb", 0.0246, 0.0161, 0.838], ["O", 0.0429, 0.3437, 0.8908], ["O", 0.8926, 0.2634, 0.5265], ["N", 0.749, 0.8975, 0.6898], ["Nb", 0.8019, 0.939, 0.7424], ["O", 0.2577, 0.5681, 0.5878], ["Nb", 0.8116, 0.2753, 0.7538], ["O", 0.9277, 0.5054, 0.8288], ["O", 0.3488, 0.0148, 0.513], ["O", 0.8274, 0.3686, 0.7071], ["N", 0.8758, 0.3702, 0.9794], ["O", 0.1237, 0.6376, 0.427], ["O", 0.2311, 0.4069, 0.7699], ["O", 0.39, 0.9246, 0.8967], ["O", 0.8693, 0.0101, 0.5313], ["O", 0.6236, 0.1917, 0.5664], ["O", 0.7277, 0.8159, 0.5238], ["Y", 0.6664, 0.9974, 0.5526], ["Y", 0.1728, 0.1792, 0.9079], ["Nb", 0.3958, 0.8595, 0.5007], ["O", 0.8369, 0.1407, 0.9146], ["O", 0.2069, 0.9941, 0.9536], ["O", 0.4251, 0.5073, 0.7349], ["Y", 0.9584, 0.3297, 0.6618], ["O", 0.8587, 0.1619, 0.6441], ["Nb", 0.252, 0.4586, 0.7131], ["O", 0.1241, 0.6301, 0.9855], ["O", 0.5029, 0.7532, 0.7395], ["O", 0.1961, 0.8308, 0.7384], ["N", 0.0829, 0.1537, 0.4497], ["O", 0.5846, 0.8456, 0.8491], ["Nb", 0.4025, 0.4671, 0.6056], ["N", 0.7484, 0.7074, 0.6], ["O", 0.9443, 0.5095, 0.4585], ["Nb", 0.7301, 0.0747, 0.6659], ["O", 0.28, 0.7884, 0.4622], ["N", 0.5832, 0.0899, 0.8695], ["O", 0.6835, 0.9715, 0.6187], ["O", 0.4282, 0.063, 0.594], ["Nb", 0.0264, 0.7173, 0.7272], ["O", 0.2733, 0.2791, 0.477], ["Y", 0.3803, 0.8702, 0.6029], ["N", 0.3528, 0.2951, 0.6082], ["Y", 0.2071, 0.8387, 0.9051], ["O", 0.6891, 0.8758, 0.783], ["N", 0.9813, 0.6689, 0.668], ["O", 0.1155, 0.141, 0.5413], ["Y", 0.7167, 0.4867, 0.8434], ["N", 0.4751, 0.2562, 0.9419], ["O", 0.2305, 0.4482, 0.9518], ["Nb", 0.5017, 0.2502, 0.8851], ["O", 0.2052, 0.5579, 0.5044], ["N", 0.3545, 0.1698, 0.8643], ["O", 0.3601, 0.6825, 0.8055], ["O", 0.2678, 0.7983, 0.5487], ["O", 0.1077, 0.6867, 0.7954], ["N", 0.9377, 0.769, 0.9556], ["Nb", 0.1737, 0.6347, 0.6419], ["N", 0.082, 0.6612, 0.8858], ["Nb", 0.7549, 0.9161, 0.8436], ["Y", 0.5873, 0.9752, 0.9321], ["O", 0.966, 0.89, 0.7437], ["O", 0.5034, 0.9108, 0.4592], ["O", 0.585, 0.774, 0.9561], ["O", 0.7149, 0.3502, 0.7921], ["O", 0.5235, 0.3981, 0.853], ["N", 0.7162, 0.5364, 0.5277], ["O", 0.579, 0.1648, 0.6651], ["O", 0.3897, 0.8779, 0.9856], ["O", 0.9457, 0.9831, 0.4619], ["Nb", 0.8957, 0.6177, 0.6192], ["N", 0.4371, 0.4632, 0.4504], ["O", 0.1475, 0.3551, 0.6814], ["O", 0.2228, 0.7898, 0.6393], ["O", 0.7616, 0.3753, 0.8965], ["N", 0.7369, 0.3466, 0.4599], ["N", 0.6546, 0.5985, 0.4319], ["Nb", 0.7749, 0.7284, 0.9365], ["O", 0.1683, 0.897, 0.8348], ["O", 0.3148, 0.6646, 0.9106], ["N", 0.1018, 0.1596, 0.8376], ["O", 0.5736, 0.3843, 0.6096], ["O", 0.052, 0.9931, 0.8952], ["N", 0.0355, 0.1929, 0.9601], ["Nb", 0.8818, 0.8486, 0.4967], ["Nb", 0.8942, 0.2988, 0.9211], ["Nb", 0.5051, 0.2114, 0.6132], ["O", 0.4086, 0.3995, 0.5399], ["Nb", 0.3805, 0.5168, 0.4987], ["O", 0.5127, 0.6075, 0.5851], ["Y", 0.7404, 0.3584, 0.5645], ["Nb", 0.6659, 0.781, 0.6492]]}, "structure_after_r2scan": {"lattice_angstrom": [[10.88, 0.0, 0.0], [0.0, 10.88, 0.0], [0.0, 0.0, 32.552]], "sites_fractional": [["Si", 0.0103, 0.0352, 0.4182], ["Si", 0.2167, 0.2256, 0.4311], ["Si", 0.022, 0.5321, 0.4156], ["Si", 0.2315, 0.7378, 0.4172], ["Si", 0.5352, 0.0143, 0.4217], ["Si", 0.7072, 0.2342, 0.4208], ["Si", 0.5233, 0.5173, 0.4122], ["Si", 0.737, 0.7194, 0.411], ["Si", 0.1314, 0.3734, 0.3823], ["Si", 0.3665, 0.1166, 0.3853], ["Si", 0.1232, 0.8861, 0.3786], ["Si", 0.3787, 0.6338, 0.3755], ["Si", 0.6165, 0.367, 0.3721], ["Si", 0.8658, 0.1376, 0.3785], ["Si", 0.6282, 0.8756, 0.3759], ["Si", 0.8799, 0.6218, 0.3697], ["Si", 0.002, 0.2545, 0.3366], ["Si", 0.2527, 0.0022, 0.3358], ["Si", 0.0042, 0.7571, 0.3335], ["Si", 0.2519, 0.4987, 0.3362], ["Si", 0.4865, 0.2401, 0.3354], ["Si", 0.754, 0.0025, 0.3348], ["Si", 0.502, 0.7547, 0.3333], ["Si", 0.7474, 0.4934, 0.3325], ["Si", 0.125, 0.125, 0.2924], ["Si", 0.375, 0.375, 0.2924], ["Si", 0.125, 0.625, 0.2924], ["Si", 0.375, 0.875, 0.2924], ["Si", 0.625, 0.125, 0.2924], ["Si", 0.875, 0.375, 0.2924], ["Si", 0.625, 0.625, 0.2924], ["Si", 0.875, 0.875, 0.2924], ["Si", 0.0, 0.0, 0.2507], ["Si", 0.25, 0.25, 0.2507], ["Si", 0.0, 0.5, 0.2507], ["Si", 0.25, 0.75, 0.2507], ["Si", 0.5, 0.0, 0.2507], ["Si", 0.75, 0.25, 0.2507], ["Si", 0.5, 0.5, 0.2507], ["Si", 0.75, 0.75, 0.2507], ["Si", 0.125, 0.375, 0.2089], ["Si", 0.375, 0.125, 0.2089], ["Si", 0.125, 0.875, 0.2089], ["Si", 0.375, 0.625, 0.2089], ["Si", 0.625, 0.375, 0.2089], ["Si", 0.875, 0.125, 0.2089], ["Si", 0.625, 0.875, 0.2089], ["Si", 0.875, 0.625, 0.2089], ["Si", 0.0, 0.25, 0.1671], ["Si", 0.25, 0.0, 0.1671], ["Si", 0.0, 0.75, 0.1671], ["Si", 0.25, 0.5, 0.1671], ["Si", 0.5, 0.25, 0.1671], ["Si", 0.75, 0.0, 0.1671], ["Si", 0.5, 0.75, 0.1671], ["Si", 0.75, 0.5, 0.1671], ["Si", 0.125, 0.125, 0.1253], ["Si", 0.375, 0.375, 0.1253], ["Si", 0.125, 0.625, 0.1253], ["Si", 0.375, 0.875, 0.1253], ["Si", 0.625, 0.125, 0.1253], ["Si", 0.875, 0.375, 0.1253], ["Si", 0.625, 0.625, 0.1253], ["Si", 0.875, 0.875, 0.1253], ["Si", 0.002, 0.9968, 0.082], ["Si", 0.2503, 0.2479, 0.0825], ["Si", 0.0013, 0.4995, 0.0861], ["Si", 0.2551, 0.7428, 0.0811], ["Si", 0.4927, 0.005, 0.0843], ["Si", 0.743, 0.2552, 0.0817], ["Si", 0.501, 0.4973, 0.079], ["Si", 0.7524, 0.7461, 0.0841], ["Si", 0.1218, 0.3765, 0.0441], ["Si", 0.3701, 0.1256, 0.0374], ["Si", 0.1246, 0.8629, 0.0388], ["Si", 0.3782, 0.6197, 0.0333], ["Si", 0.6177, 0.3702, 0.0328], ["Si", 0.8728, 0.1269, 0.0427], ["Si", 0.6187, 0.8725, 0.0475], ["Si", 0.8764, 0.6142, 0.0435], ["Si", 0.983, 0.2726, 0.0022], ["Si", 0.2721, 0.9688, 0.9983], ["Si", 0.0132, 0.7122, 0.9986], ["Si", 0.2194, 0.5061, 0.9969], ["Si", 0.509, 0.2162, 0.9887], ["Si", 0.7169, 0.0161, 0.0071], ["Si", 0.4972, 0.7761, 0.9971], ["Si", 0.7762, 0.4798, 0.9973], ["N", 0.4925, 0.7704, 0.6527], ["N", 0.6122, 0.1014, 0.9812], ["Nb", 0.431, 0.0215, 0.8459], ["O", 0.5774, 0.6161, 0.8119], ["Nb", 0.9897, 0.1287, 0.5053], ["Nb", 0.9635, 0.6789, 0.8375], ["O", 0.9917, 0.2423, 0.782], ["N", 0.1773, 0.6027, 0.7097], ["N", 0.355, 0.517, 0.6604], ["N", 0.0485, 0.6127, 0.5918], ["Nb", 0.1472, 0.6608, 0.5418], ["Nb", 0.2416, 0.8296, 0.7911], ["N", 0.0186, 0.7522, 0.5171], ["Nb", 0.188, 0.5451, 0.9039], ["Y", 0.9609, 0.0145, 0.9553], ["O", 0.7428, 0.5802, 0.9605], ["Nb", 0.6366, 0.6628, 0.5527], ["O", 0.7739, 0.9346, 0.9685], ["N", 0.8836, 0.8442, 0.8271], ["Nb", 0.5177, 0.7736, 0.797], ["N", 0.3908, 0.927, 0.7948], ["O", 0.8218, 0.7566, 0.452], ["Y", 0.316, 0.1941, 0.533], ["N", 0.6442, 0.6121, 0.6841], ["Y", 0.4002, 0.4926, 0.8083], ["O", 0.8776, 0.7005, 0.7498], ["N", 0.7919, 0.068, 0.7354], ["N", 0.6286, 0.1187, 0.441], ["O", 0.8729, 0.4173, 0.6166], ["Nb", 0.7722, 0.5043, 0.4678], ["Nb", 0.4805, 0.6293, 0.6954], ["O", 0.815, 0.6538, 0.8812], ["O", 0.4818, 0.664, 0.5055], ["O", 0.8419, 0.0812, 0.8254], ["O", 0.254, 0.4655, 0.8584], ["O", 0.7432, 0.8838, 0.8958], ["O", 0.5257, 0.8345, 0.5533], ["Y", 0.0854, 0.3662, 0.8247], ["Nb", 0.01, 0.0427, 0.8499], ["O", 0.0444, 0.3981, 0.8957], ["O", 0.8997, 0.2596, 0.5232], ["N", 0.7366, 0.867, 0.6957], ["Nb", 0.8159, 0.8879, 0.7441], ["O", 0.2598, 0.5421, 0.5895], ["Nb", 0.832, 0.231, 0.7655], ["O", 0.9265, 0.5143, 0.8224], ["O", 0.3563, 0.9931, 0.5239], ["O", 0.8419, 0.3237, 0.7179], ["N", 0.8743, 0.3679, 0.9775], ["O", 0.1244, 0.6368, 0.4271], ["O", 0.2247, 0.4115, 0.7746], ["O", 0.3764, 0.9447, 0.8934], ["O", 0.8766, 0.0039, 0.5314], ["O", 0.6477, 0.1811, 0.5691], ["O", 0.7414, 0.8056, 0.5288], ["Y", 0.6746, 0.9814, 0.5611], ["Y", 0.2197, 0.2123, 0.9218], ["Nb", 0.4055, 0.8445, 0.5012], ["O", 0.8787, 0.137, 0.9079], ["O", 0.2021, 0.0017, 0.9541], ["O", 0.423, 0.4998, 0.7388], ["Y", 0.9589, 0.3109, 0.667], ["O", 0.8748, 0.1344, 0.6514], ["Nb", 0.2519, 0.4539, 0.7176], ["O", 0.1185, 0.6127, 0.9801], ["O", 0.4911, 0.7462, 0.7402], ["O", 0.2033, 0.8301, 0.7377], ["N", 0.0849, 0.146, 0.4475], ["O", 0.5619, 0.8619, 0.8477], ["Nb", 0.409, 0.4477, 0.6057], ["N", 0.7498, 0.6829, 0.6029], ["O", 0.9476, 0.504, 0.4584], ["Nb", 0.7443, 0.0532, 0.6742], ["O", 0.2859, 0.7842, 0.4623], ["N", 0.5877, 0.091, 0.8674], ["O", 0.7105, 0.9463, 0.6251], ["O", 0.4789, 0.0386, 0.5992], ["Nb", 0.0355, 0.7227, 0.7291], ["O", 0.2833, 0.2601, 0.4741], ["Y", 0.3833, 0.8623, 0.6015], ["N", 0.3708, 0.2708, 0.6096], ["Y", 0.2045, 0.8438, 0.9046], ["O", 0.6756, 0.8704, 0.784], ["N", 0.9852, 0.6364, 0.6703], ["O", 0.1229, 0.1377, 0.5384], ["Y", 0.7208, 0.481, 0.8423], ["N", 0.4457, 0.2376, 0.9392], ["O", 0.238, 0.433, 0.952], ["Nb", 0.5078, 0.2499, 0.8832], ["O", 0.2103, 0.5473, 0.5041], ["N", 0.3672, 0.1861, 0.8567], ["O", 0.346, 0.6925, 0.8096], ["O", 0.2754, 0.7739, 0.5494], ["O", 0.0853, 0.6999, 0.79], ["N", 0.9389, 0.7619, 0.955], ["Nb", 0.179, 0.6136, 0.6424], ["N", 0.0818, 0.6742, 0.8788], ["Nb", 0.7413, 0.9342, 0.8397], ["Y", 0.5771, 0.9672, 0.9294], ["O", 0.9861, 0.887, 0.7221], ["O", 0.5012, 0.916, 0.4608], ["O", 0.5844, 0.7711, 0.9551], ["O", 0.7318, 0.3241, 0.7979], ["O", 0.5302, 0.4016, 0.8531], ["N", 0.7163, 0.5298, 0.5268], ["O", 0.6028, 0.1528, 0.6687], ["O", 0.39, 0.8803, 0.9818], ["O", 0.9462, 0.9759, 0.4609], ["Nb", 0.9024, 0.5945, 0.6212], ["N", 0.4369, 0.4592, 0.4514], ["O", 0.1464, 0.357, 0.6834], ["O", 0.225, 0.7679, 0.6377], ["O", 0.7702, 0.365, 0.8939], ["N", 0.7364, 0.3486, 0.4567], ["N", 0.6526, 0.5968, 0.4312], ["Nb", 0.783, 0.733, 0.9337], ["O", 0.15, 0.9284, 0.83], ["O", 0.2959, 0.6663, 0.917], ["N", 0.1034, 0.1767, 0.8582], ["O", 0.5856, 0.3735, 0.6099], ["O", 0.0321, 0.9485, 0.8976], ["N", 0.0499, 0.2088, 0.9601], ["Nb", 0.8866, 0.8433, 0.498], ["Nb", 0.9094, 0.3039, 0.9202], ["Nb", 0.5289, 0.2001, 0.6158], ["O", 0.4094, 0.3884, 0.5402], ["Nb", 0.3875, 0.5141, 0.4999], ["O", 0.5114, 0.5887, 0.5842], ["Y", 0.7537, 0.3497, 0.5622], ["Nb", 0.6644, 0.7604, 0.6516]]}, "definitions": "The barrier for holes is the channel's valence edge less the insulator's, and that for electrons is the insulator's conduction edge less the channel's. By our own rule, the glass's valence edge passes over one filled level for every 20 anions, which in oxides usually puts it 0.2 to 0.7 eV under the highest, and with nitrogen can put it further. Its conduction edge passes over up to as many empty levels that are spread over fewer than ten atoms.", "notes_on_the_results": {"why_null": "Most of this design's stacks have no gap, so charge can cross their interfaces and pin the line-up. The mean barriers are left null, as are those of each stack with no gap."}, "run_times": ["r²SCAN and HSE06 on the channel's crystal in our DFT code (8 atoms): 26 s on 16 vCPUs (Intel Xeon).", "melt, quench and vibrations of the glass with PET-MAD, 6 runs (96 atoms): 1,464 to 1,773 s each on 4 vCPUs (AMD EPYC, Intel Xeon).", "r²SCAN relaxation of the glass in our DFT code, 6 runs (96 atoms): 224 to 1,170 s each on 16 vCPUs (AMD EPYC, Intel Xeon).", "levels of the glass in our DFT code, once with HSE06 and twice with dielectric-dependent PBE0, 6 runs (96 atoms): 189 to 603 s each on 16 vCPUs (AMD EPYC, Intel Xeon).", "melt and quench of the insulator on the channel with PET-MAD, 10 runs (218 atoms): 532 to 1,165 s each on 16 vCPUs (AMD EPYC, Intel Xeon).", "r²SCAN relaxation of the stack in our DFT code, 10 runs (218 atoms): 126 to 429 s each on 16 vCPUs (AMD EPYC, Intel Xeon)."]}